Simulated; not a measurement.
{"formula": "RbNaTl2I4", "space_group": "P2/m", "property": "electric field gradients and quadrupole couplings", "method": {"name": "r²SCAN+rVV10", "program": "dft", "known_error": "In our tests on 74 crystals, 83 quadrupole couplings of various elements lay typically 10% from the measured ones, and within 25% four times in five, though small ones can be far off."}, "notes": ["The gradients are for atoms at rest. Vzz is the tensor's principal value of largest size. A coupling is the size of eQVzz/h, for the isotope's tabulated quadrupole moment Q (Stone, IAEA, INDC(NDS)-0833, 2021). A site's number counts its element's sites in the structure's order.", "Spin–orbit coupling is left out, which can move the gradients at and beside Tl and I. In our tests it moved some heavy elements' by next to nothing, and Bi's in Bi₂Se₃ by over half.", "We haven't compared a gradient at Tl1 and Tl2 with measurement, so the known error doesn't cover it.", "The remaining notes are on the crystal's structure and ground state.", "Without spin–orbit coupling, the gap in r²SCAN+rVV10 of a halide of Tl or Pb is typically about 10% too narrow.", "With spin–orbit coupling a gap in r²SCAN+rVV10 is usually too narrow, so it needn't be nearer the real one than the gap without."], "values": {"sites": {"Rb": {"Vzz_1e21_V_per_m2": -1.04, "asymmetry": 0.05, "isotope": "87Rb", "quadrupole_coupling_size_MHz": 3.34, "highest_NQR_line_MHz": 1.67}, "Na": {"Vzz_1e21_V_per_m2": 0.086, "asymmetry": 0.52, "isotope": "23Na", "quadrupole_coupling_size_MHz": 0.217, "highest_NQR_line_MHz": 0.113}, "Tl1": {"Vzz_1e21_V_per_m2": -1.4, "asymmetry": 0.26}, "Tl2": {"Vzz_1e21_V_per_m2": 1.89, "asymmetry": 0.67}, "I1": {"Vzz_1e21_V_per_m2": -5.65, "asymmetry": 0.28, "Vzz_axis": "along its bonds to Rb and Tl", "isotope": "127I", "quadrupole_coupling_size_MHz": 94.0, "highest_NQR_line_MHz": 27.8}, "I2": {"Vzz_1e21_V_per_m2": 5.68, "asymmetry": 0.17, "Vzz_axis": "along its bonds to Na and Tl", "isotope": "127I", "quadrupole_coupling_size_MHz": 94.5, "highest_NQR_line_MHz": 28.2}}}, "structure": {"cell": {"a": 8.498, "b": 4.867, "c": 8.533, "beta": 109.01}, "sites": [["Rb", "1a", 0, 0, 0], ["Na", "1e", 0.5, 0.5, 0], ["Tl", "1f", 0, 0.5, 0.5], ["Tl", "1g", 0.5, 0, 0.5], ["I", "2m", 0.2696, 0, 0.7631], ["I", "2n", 0.2663, 0.5, 0.2471]], "relaxed_in": "r²SCAN+rVV10", "starting_structure": "a calculated one from the Alexandria database"}, "ground_state": {"method": "r²SCAN+rVV10", "program": "dft", "energy_above_hull_meV_per_atom": 37, "magnetic_order": "none"}, "notes_on_the_results": {"notes": ["By Löwdin's projections, I1's p orbital along the axis of Vzz holds 1.83 electrons, and the two across it 1.83 each on average; I2's p orbital along the axis of Vzz holds 1.83 electrons, and the two across it 1.83 each on average. These counts move charge from anions to cations, so they compare only between sites with like neighbours, and to about 0.03 electron. In our tests an imbalance of under 0.2 electron followed the gradient poorly."]}, "run_times": {"this_property": ["r²SCAN+rVV10 single point with electric field gradients (8 atoms, 120 k-points): 31 s on 4 vCPUs (Intel Xeon).", "r²SCAN+rVV10 single point (8 atoms, 120 k-points): 36 s on 4 vCPUs (Intel Xeon).", "Together these used 4.5 vCPU-minutes."]}}